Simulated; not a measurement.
{"formula": "Na3MoO4Cl", "space_group": "P4/nmm", "property": "the gap in a hybrid that is tuned to an exact condition in this crystal", "method": {"name": "an optimally tuned hybrid, starting from the crystal as relaxed in r²SCAN", "program": "Our DFT code; Quantum ESPRESSO 7.5 and the patched development version 8.0dev_s227 for the tuning; Wannier90 4.0.3", "run_in": "an optimally tuned hybrid with spin–orbit coupling", "in_general": "It is a PBE-based variant of Wing et al.'s hybrid (arXiv:2012.03278). Exact exchange has a share 1/ε∞ at long range. At short range it is tuned until removing an electron from a valence Wannier function costs its level's depth. Elements beyond Ni bring spin–orbit coupling. On 16 simple solids' measured cells, ours missed measured gaps by 0.13 eV on average, 0.4 at worst, allowing for omitted zero-point motion. Quantum ESPRESSO gives the energies, Wannier90 the function, pydefect the images' term and our DFT code the bands. Our own scripts find the share and the function's level and spread, and take spin–orbit coupling and off-mesh edges from a simpler hybrid.", "caveats": ["With r²SCAN's permittivity in place of a hybrid's, this version's gaps lay 0.1 eV under the published method's on average in 16 solids, and 0.3 eV under at most."]}, "notes": ["The crystal as relaxed in r²SCAN was calculated, with no atom moved, in a hybrid based on PBE whose share of exact exchange changes smoothly with the distance between electrons, from one value to another, and is half-way at 1.3 Å. That distance, set by a range parameter of 0.2 per bohr, is held fixed. Quantum ESPRESSO and Wannier90 tuned the share, and our DFT code gave the bands.", "This is the gap of a rigid lattice. Zero-point motion narrows MgO's by 0.5 eV and LiF's by 1.2 (Miglio et al., arXiv:2011.12765; Engel et al., arXiv:2205.04265)."], "values": {"band_gap_by_the_optimally_tuned_hybrid_in_eV": 7.36, "excess_of_the_least_direct_gap_over_the_band_gap_by_the_optimally_tuned_hybrid_in_eV": 0.04, "tuned_share_of_exact_exchange_at_short_range_in_%": 25.6, "spread_of_the_Wannier_function_that_it's_tuned_on_in_Å²": 1.06}, "structure": {"origin_choice": 2, "cell": {"a": 7.456, "c": 5.304}, "sites": [["Na", "2c", 0.25, 0.25, 0.3566], ["Na", "4d", 0, 0, 0], ["Mo", "2b", 0.75, 0.25, 0.5], ["O", "8i", 0.25, 0.5602, 0.299], ["Cl", "2c", 0.25, 0.25, 0.8415]], "relaxed_in": "r²SCAN", "starting_structure": "a measured one from the Crystallography Open Database"}, "notes_on_the_results": {"notes": ["At long range the share is 38.7%, the inverse of the electronic permittivity, which by perturbation theory in r²SCAN is 2.58, the mean of the principal values 2.58, 2.58 and 2.59.", "The share at short range was tuned on a Wannier function of the topmost isolated valence bands (15 per formula unit). Of the functions nearest to O, which make up 78% of the levels near the valence top, it had the highest mean level in a first trial. Its centre is at O, and its spread is 1.06 Å².", "In exact theory, taking an electron out of the highest filled level costs just that level's depth. A solid's bands are too spread out to show whether a hybrid obeys this, so it is asked of the function. In a cell of 36 atoms, with 0.96 eV added for the hole's periodic images, taking the electron out cost 0.02 eV more than the depth at a share of 25%, and 0.40 eV less than the depth at a share of 35%. A straight line through those gives the tuned share, 25.6%. An error of a tenth in the images' term would move that by 2.3 points.", "Band gap in the tuned hybrid, with spin–orbit coupling: 7.36 eV, indirect, from Z to Γ. The least direct gap is 7.40 eV, at Γ. Without the coupling the band gap is 7.37 eV."]}, "run_times": {"this_calculation": ["Our DFT code, r²SCAN DFPT permittivity and Born charges with their ground state (18 atoms, 45 k-points, further k-points of its own for the field's response): 10 s on 16 vCPUs (Intel Xeon).", "pydefect, image-charge correction: 1 s on 4 vCPUs (Intel Xeon).", "Our DFT code, PBE-based global hybrid single point with band energies (18 atoms, 16 k-points, bands at 1 k-point): 28 s on 16 vCPUs (Intel Xeon).", "Our DFT code, range-separated hybrid single point (18 atoms, 16 k-points): 20 s on 16 vCPUs (Intel Xeon).", "Our DFT code, r²SCAN+SOC single point with band energies (18 atoms, 24 k-points, with a search for the band edges over many further k-points): 11 s on 16 vCPUs (Intel Xeon).", "Our DFT code, PBE-based global hybrid+SOC single point (18 atoms, 16 k-points): 5.8 min on 16 vCPUs (AMD EPYC)."]}}